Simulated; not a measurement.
{"formula": "Pb5MnSb2O11", "space_group": "Cmcm", "property": "electric field gradients and quadrupole couplings", "method": {"name": "r²SCAN+U (U = 1.7 eV on Mn)", "program": "dft", "known_error": "In our tests on 74 crystals, none a known magnet or with a U, 83 quadrupole couplings lay typically 10% from the measured ones, but small ones can be far off, and in four salts with nearly degenerate d orbitals Fe's Mössbauer splittings were mostly 1.6 to 3 times too large."}, "notes": ["The gradients are for atoms at rest. Vzz is the tensor's principal value of largest size. A coupling is the size of eQVzz/h, for the isotope's tabulated quadrupole moment Q (Stone, IAEA, INDC(NDS)-0833, 2021). A site's number counts its element's sites in the structure's order.", "Spin–orbit coupling is left out, which can move the gradients at and beside Pb and Sb. In our tests it moved some heavy elements' by next to nothing, and Bi's in Bi₂Se₃ by over half.", "We haven't compared a gradient at Pb1, Pb2 and Pb3 with measurement, so the known error doesn't cover it.", "The gradients are those of the magnetic state, whose order, uneven filling of the orbitals or slight distortion can give a site a gradient or an asymmetry that the structure's symmetry forbids. Where it makes a site's atoms differ, the largest is given. An NQR line leaves out the hyperfine field of that order, which would split it.", "The remaining notes are on the crystal's structure and ground state.", "In our tests on oxides of divalent Mn or Ni, the gap in r²SCAN with a U was mostly too narrow, by up to 1.8 eV.", "r²SCAN+U can choose the wrong magnetic order, or give one to a crystal that really has none."], "caution": "Some of these results are doubtful; see the notes after them.", "structure": {"cell": {"a": 9.113, "b": 11.569, "c": 10.98}, "sites": [["Pb", "4c", 0, 0.0015, 0.25], ["Pb", "8f", 0, 0.221, 0.0242], ["Pb", "8g", 0.2261, 0.7178, 0.25], ["Mn", "4c", 0, 0.4182, 0.25], ["Sb", "8e", 0.3251, 0, 0], ["O", "4c", 0, 0.201, 0.25], ["O", "8f", 0, 0.4387, 0.6016], ["O", "16h", 0.1611, 0.3622, 0.1081], ["O", "16h", 0.1844, 0.0774, 0.1074]], "relaxed_in": "r²SCAN+U (U = 1.7 eV on Mn)", "starting_structure": "a measured one from the Crystallography Open Database"}, "values": {"sites": {"Pb1": {"Vzz_1e21_V_per_m2": -37.8, "asymmetry": 0.17}, "Pb2": {"Vzz_1e21_V_per_m2": -21.9, "asymmetry": 0.12}, "Pb3": {"Vzz_1e21_V_per_m2": -17.5, "asymmetry": 0.31}, "Mn": {"Vzz_1e21_V_per_m2": -4.46, "asymmetry": 0.62, "isotope": "55Mn", "quadrupole_coupling_size_MHz": 35.6, "highest_NQR_line_MHz": 10.0}, "Sb": {"Vzz_1e21_V_per_m2": -2.87, "asymmetry": 0.5, "Vzz_axis": "towards a neighbouring O", "isotope": "121Sb", "quadrupole_coupling_size_MHz": 37.6, "highest_NQR_line_MHz": 10.8}, "O1": {"Vzz_1e21_V_per_m2": -0.32, "asymmetry": 0.76, "isotope": "17O", "quadrupole_coupling_size_MHz": 0.201, "highest_NQR_line_MHz": 0.055}, "O2": {"Vzz_1e21_V_per_m2": -6.12, "asymmetry": 0.96, "isotope": "17O", "quadrupole_coupling_size_MHz": 3.79, "highest_NQR_line_MHz": 1.01}, "O3": {"Vzz_1e21_V_per_m2": 7.77, "asymmetry": 0.35, "isotope": "17O", "quadrupole_coupling_size_MHz": 4.81, "highest_NQR_line_MHz": 1.41}, "O4": {"Vzz_1e21_V_per_m2": 7.64, "asymmetry": 0.34, "isotope": "17O", "quadrupole_coupling_size_MHz": 4.73, "highest_NQR_line_MHz": 1.39}}}, "ground_state": {"method": "r²SCAN+U", "program": "dft", "energy_above_hull_meV_per_atom": 0, "magnetic_order": "antiferromagnetic"}, "notes_on_the_results": {"notes": ["By Löwdin's projections, Sb's p orbital along the axis of Vzz holds 0.60 electrons, and the two across it 0.60 each on average. These counts move charge from anions to cations, so they compare only between sites with like neighbours, and to about 0.03 electron. In our tests an imbalance of under 0.2 electron followed the gradient poorly.", "Where the asymmetry is near 1, Vzz's sign and axis say little."]}, "run_times": {"this_property": ["r²SCAN+U single point with electric field gradients (38 atoms, 72 k-points, spin-polarised): 1.7 min on 16 vCPUs (AMD EPYC).", "r²SCAN+U single point (38 atoms, 72 k-points, spin-polarised): 2.2 min on 16 vCPUs (AMD EPYC).", "Together these used 62 vCPU-minutes."]}}